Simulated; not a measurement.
{"formula": "BaRhF5", "space_group": "C2/c", "property": "spin–orbit splittings at the band edges", "method": {"name": "r²SCAN with spin–orbit coupling", "program": "dft", "known_error": "In our tests on 11 semiconductors with no atom heavier than tellurium, r²SCAN's split-off energies were typically 5% under the measured ones (in Carrier and Wei, arXiv:cond-mat/0403409), while its gaps are usually too narrow, and its spin splittings have had only one test against measurement (Sakano et al., arXiv:1205.3005)."}, "notes": ["The bands, and so the gap, were made self-consistent with spin–orbit coupling, with no atom moved.", "The crystal has an inversion, which with time reversal keeps every level twofold, so no band's spins are split.", "Coordinates of k are in the reciprocal axes of the conventional cell."], "caution": "The crystal's structure or ground state is in some doubt; see the notes after the results.", "values": {"r²SCAN_gap_without_the_coupling_eV": 1.04, "r²SCAN_gap_with_the_coupling_eV": 1.0, "valence_top_at": "zone-boundary point k = (1, 0, 0)", "conduction_bottom_at": "near k = (0.02, 0.55, 0)", "valence_split_off_energy_eV": 0.15, "valence_spin_splitting_meV": 0, "valence_spin_splitting_coefficient_α_eV_Å": 0, "conduction_spin_splitting_meV": 0, "conduction_spin_splitting_coefficient_α_eV_Å": 0}, "structure": {"cell": {"a": 9.84, "b": 7.193, "c": 7.913, "beta": 115.03}, "sites": [["Ba", "4e", 0, 0.4513, 0.25], ["Rh", "4a", 0, 0, 0], ["F", "4e", 0, 0.0683, 0.25], ["F", "8f", 0.0209, 0.2711, 0.9716], ["F", "8f", 0.2181, 0.0331, 0.6177]], "relaxed_in": "r²SCAN", "starting_structure": "a calculated one from the Alexandria database"}, "ground_state": {"method": "r²SCAN", "program": "dft", "energy_above_hull_meV_per_atom": 118, "magnetic_order": "none"}, "notes_on_the_results": {"notes": ["Without the coupling, the valence edge at the zone-boundary point k = (1, 0, 0) has three levels within 89 meV. With it, the second pair of levels there lies 83 meV lower than the first, and the third 202 meV lower. That fits one threefold level which the crystal field has split, with a split-off energy of 148 meV, though the levels' orbitals weren't examined.", "Without the coupling, the conduction edge isn't a threefold level that lies clear of the other bands, so it gets no split-off energy.", "The remaining notes are on the crystal's structure and ground state.", "The crystal lies 118 meV per atom above another structure of this formula, one built by analogy with a form of BaMnF₅, in space group P2_12_12_1.", "In our tests on compounds of Rh, Ir, Pd, Pt or Au with oxygen or a halogen, so narrow a gap in r²SCAN was typically 45 to 65% narrower than HSE06's, which may itself be too wide."]}, "run_times": {"this_property": ["r²SCAN+SOC single point with band energies (14 atoms, 45 k-points, with a search for the band edges over many further k-points): 19 s on 16 vCPUs (AMD EPYC)."]}}